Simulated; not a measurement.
{"material": "La4Sb3", "space_group": "I-43d (220)", "method": "Plane-wave PAW DFT in our DFT code, on a perfect, fully ordered crystal, which may really be disordered, or stable only at another pressure or temperature. The main method, r²SCAN, relaxed it at 0 K within its space group, and searched its primitive cell for a lower electronic or magnetic state. Its Fermi surface is in r²SCAN, PBEsol, LAK (the meta-GGA of Lebeda, Aschebrock and Kümmel), HSE06 and r²SCAN with spin–orbit coupling, all from that structure and any moments, with no further search. Spin–orbit coupling is left out unless it's named. The interpolated bands were cut into sheets at a row of energies, for a thermal mean at 295 K, and Chambers's formula was summed over the electrons' semiclassical orbits on them, without magnetic breakdown. Except in any section on phonons, the scattering isn't calculated. Every state is assumed to have either the same mean free path λ or the same relaxation time, whose size then cancels from the weak-field Hall coefficient. In r²SCAN with spin–orbit coupling the sheets are the program's coarser ones, since the run with the usual ones failed. The Hall tensors for assumed scattering in r²SCAN with spin–orbit coupling, at 295 K, and any bands' parts of them, come instead from further runs, in which our own code summed the weak-field limit of Chambers's formula over the sheets' triangles, with no orbits. Those sheets were cut at the usual accuracy.", "definitions": "The Hall tensor R is that of E = (R B) × J, and is negative for electrons. Its mean is a third of its trace. The Hall density is 1/|eR|, from that mean, and counts the carriers only for a single round pocket. ρλ is the resistivity times an equal path, and its mean is that of the mean conductivity. The Hall mobility is the size of the mean R over the mean resistivity, so in an anisotropic metal it mixes directions. It's left out where the anisotropy is extreme, or puts it above the mobility for every choice of axes. The ballistic conductance is per area of the named plane. x lies along a, y in the plane of a and b, and z at right angles to both.", "tests": "Our tests, as shares of a Hall tensor's largest component (or of 0.5e-10 m³/C, if that is more), for assumed scattering: in the main method, finer meshes and sheets moved about 4,000 metals' tensors at 0 K by a median 0.3%, about one in 100 by over 10%, and the worst by 56%. Our own sum over the triangles stands in for the orbits where the usual sheets failed, where ρλ differs over tenfold between directions, or where the tensors at 0 and 295 K lie very far apart. In PBEsol, VASP with BoltzTraP2 repeated 131 cells of up to 8 atoms within a median 2.5% for equal paths and 5% for equal times, though a tenth were over about 20% off, and the worst 73%. The finer settings moved the mean transverse magnetoresistance at 100 T nm by a median 0.3% of itself and up to 20%, where it's over 0.001%. HSE06's k-mesh is twice as coarse as the others', and neither it nor the phonons' meshes were tested.", "lab_check": "Our Hall coefficients missed their lab check, which was fixed beforehand for equal paths. In 15 nonmagnetic compounds at room temperature, two of them silicides and none an aluminide, the main method's differed from the measured ones by a median 59%, with one sign wrong, and 5 of 14 elements' signs were wrong too. For equal times the compounds' differed by 57%, with no sign wrong. With the phonons' own scattering they differed by 39%, with no sign wrong, in the 14 that gave a value. Most of the measurements are of films or were read off figures, and three doubtful ones were left out. Other studies of three of our worst misses, which we looked for only afterwards, differ from those used by up to tenfold and lie nearer to ours, so these figures may overstate our errors up to twofold.", "series": ["Crystals in I-43d with 8 La and 6 X in the primitive cell: Hall coefficients"], "doubts": ["Dispersion may matter to its structure, and was left out, so any weakly bound layers or chains may lie too far apart.", "Some of these results are doubtful; see the notes after them."], "with_the_phonons'_scattering": "Its phonons weren't calculated, so its stability is unchecked too.", "Hall_coefficient_at_295_K_for_assumed_scattering_1e-10_m3_C": {"r²SCAN": {"equal_mean_free_paths": -1.56, "equal_relaxation_times": 0.94}, "PBEsol": {"equal_mean_free_paths": -1.63, "equal_relaxation_times": 0.302}, "LAK": {"equal_mean_free_paths": -2.23, "equal_relaxation_times": 0.506}, "HSE06": {"equal_mean_free_paths": -2.49, "equal_relaxation_times": -0.797}, "r²SCAN with spin–orbit coupling": {"equal_mean_free_paths": -1.66, "equal_relaxation_times": 0.769}}, "its_mean_for_equal_paths": {"sign": "All 5 methods with a value have it negative, though they share that assumption.", "range_across_methods_1e-10_m3_C": 0.93, "as_percent_of_their_mean_size": 49.0, "equal_times_give_the_opposite_sign_in": ["r²SCAN", "PBEsol", "LAK", "r²SCAN with spin–orbit coupling"]}, "from_that_mean": {"HSE06": {"sign": "as of electrons", "Hall_density_1e22_per_cm3": 2.51, "Hall_density_per_atom": 0.824, "Hall_mobility_for_each_nm_of_path_cm2_V_s": 0.98}}, "by_band_in_r²SCAN_for_equal_paths": {"about": "The bands near the Fermi level, upwards in energy, but for those with next to no part. Two that a screw axis sticks together on a face of the zone count as one.", "bands": [{"percent_of_the_conductivity": 6.6, "part_of_the_mean_Hall_coefficient_1e-10_m3_C": 2.41}, {"percent_of_the_conductivity": 11.4, "part_of_the_mean_Hall_coefficient_1e-10_m3_C": 2.76}, {"percent_of_the_conductivity": 35.1, "part_of_the_mean_Hall_coefficient_1e-10_m3_C": 1.28}, {"percent_of_the_conductivity": 32.8, "part_of_the_mean_Hall_coefficient_1e-10_m3_C": -3.49}, {"percent_of_the_conductivity": 10.9, "part_of_the_mean_Hall_coefficient_1e-10_m3_C": -3.54}, {"percent_of_the_conductivity": 3.1, "part_of_the_mean_Hall_coefficient_1e-10_m3_C": -0.979}]}, "magnetoresistance": {"about": "The rise of the resistivity in a field, in % and to no finer than 0.001, for equal paths. It depends only on the field times the path. A mean is over fields and currents along x, y and z. These values have no lab check.", "transverse_mean": {"r²SCAN": {"100 T nm": 2.4, "1000 T nm": 62.0}, "PBEsol": {"100 T nm": 2.5, "1000 T nm": 63.0}, "LAK": {"100 T nm": 2.3, "1000 T nm": 60.0}, "HSE06": {"100 T nm": 2.3, "1000 T nm": 57.0}, "r²SCAN with spin–orbit coupling": {"100 T nm": 2.0, "1000 T nm": 60.0}}, "longitudinal_mean": {"r²SCAN": {"100 T nm": 1.3, "1000 T nm": 12.0}, "PBEsol": {"100 T nm": 1.4, "1000 T nm": 13.0}, "LAK": {"100 T nm": 1.3, "1000 T nm": 11.0}, "HSE06": {"100 T nm": 1.4, "1000 T nm": 13.0}, "r²SCAN with spin–orbit coupling": {"100 T nm": 1.0, "1000 T nm": 11.0}}}, "Fermi_surface": {"r²SCAN": {"rho_lambda_1e-16_ohm_m2": 25.7, "mean_speed_1e5_m_s": 2.21, "ballistic_conductance_1e15_S_m2": {"(001)": 0.298, "(110)": 0.286, "(111)": 0.29}}, "PBEsol": {"rho_lambda_1e-16_ohm_m2": 26.1, "mean_speed_1e5_m_s": 2.08, "ballistic_conductance_1e15_S_m2": {"(001)": 0.293, "(110)": 0.281, "(111)": 0.286}}, "LAK": {"rho_lambda_1e-16_ohm_m2": 25.6, "mean_speed_1e5_m_s": 2.34, "ballistic_conductance_1e15_S_m2": {"(001)": 0.299, "(110)": 0.288, "(111)": 0.291}}, "HSE06": {"rho_lambda_1e-16_ohm_m2": 25.4, "mean_speed_1e5_m_s": 2.66, "ballistic_conductance_1e15_S_m2": {"(001)": 0.301, "(110)": 0.29, "(111)": 0.295}}, "r²SCAN with spin–orbit coupling": {"rho_lambda_1e-16_ohm_m2": 26.2, "mean_speed_1e5_m_s": 2.15, "ballistic_conductance_1e15_S_m2": {"(001)": 0.293, "(110)": 0.28, "(111)": 0.285}}}, "at_0_K": {"Hall_coefficient_1e-10_m3_C": {"r²SCAN": {"equal_mean_free_paths": -0.689, "equal_relaxation_times": 2.29}}, "largest_change_of_a_component_with_finer_meshes_and_sheets_in_r²SCAN": {"equal_mean_free_paths": {"1e-10_m3_C": 0.021, "percent_of_the_largest_component": 3.0}, "equal_relaxation_times": {"1e-10_m3_C": 0.012, "percent_of_the_largest_component": 0.5}}}, "copper_calculated_likewise": {"Hall_coefficient_at_295_K_1e-10_m3_C": {"with_the_phonons'_scattering": {"r²SCAN": -0.399, "PBEsol": -0.389, "RPBE": -0.477}, "equal_mean_free_paths": {"r²SCAN": -0.357, "PBEsol": -0.358, "LAK": -0.35, "HSE06": -0.375}, "equal_relaxation_times": {"r²SCAN": -0.452, "PBEsol": -0.453, "LAK": -0.444, "HSE06": -0.472}}, "transverse_magnetoresistance_at_100_T_nm_percent": {"r²SCAN": 0.027, "PBEsol": 0.027, "LAK": 0.027, "HSE06": 0.028}}, "structure_in_r²SCAN": {"conventional_cell": {"lengths_A": [9.7274, 9.7274, 9.7274], "angles_deg": [90.0, 90.0, 90.0]}, "primitive_vectors_A": [[-4.8637, 4.8637, 4.8637], [4.8637, -4.8637, 4.8637], [4.8637, 4.8637, -4.8637]], "fractional_sites": [["La", 0.1406, 0.1406, 0.1406], ["La", 0.5, 0.0, 0.3594], ["La", 0.0, 0.3594, 0.5], ["La", 0.3594, 0.5, 0.0], ["La", 0.6406, 0.6406, 0.6406], ["La", 0.5, 0.0, 0.8594], ["La", 0.8594, 0.5, 0.0], ["La", 0.0, 0.8594, 0.5], ["Sb", 0.25, 0.625, 0.375], ["Sb", 0.75, 0.875, 0.125], ["Sb", 0.375, 0.25, 0.625], ["Sb", 0.125, 0.75, 0.875], ["Sb", 0.625, 0.375, 0.25], ["Sb", 0.875, 0.125, 0.75]]}, "notes_on_the_results": {"doubts": ["In HSE06 the program warned of a possible lower state, with a gap or unpaired spins, though true metals can get that warning too. None was searched for.", "The mean Hall coefficient's sign depends on the scattering: r²SCAN's for equal paths is the opposite of that for equal times, and so may be wrong.", "In r²SCAN its bands' parts of the mean Hall coefficient for equal paths nearly cancel, so unequal scattering could change even its sign."]}, "run_times": ["r²SCAN relaxation of the crystal, with a search for lower electronic states, in our DFT code (14 atoms): 542 s on 32 vCPUs (Intel Xeon).", "r²SCAN Fermi sheets at 295 K, with their orbits in a magnetic field, in our DFT code (14 atoms): 369 s on 16 vCPUs (AMD EPYC).", "r²SCAN Fermi sheets at 0 K, with their orbits in a magnetic field, in our DFT code, 2 runs (14 atoms): 28 to 59 s each on 16 vCPUs (AMD EPYC).", "PBEsol Fermi sheets at 295 K, with their orbits in a magnetic field, in our DFT code (14 atoms): 210 s on 16 vCPUs (AMD EPYC).", "LAK Fermi sheets at 295 K, with their orbits in a magnetic field, in our DFT code (14 atoms): 155 s on 16 vCPUs (AMD EPYC).", "HSE06 Fermi sheets at 295 K, with their orbits in a magnetic field, in our DFT code (14 atoms): 519 s on 16 vCPUs (Intel Xeon).", "r²SCAN with spin–orbit coupling Fermi sheets at 295 K, with their orbits in a magnetic field, in our DFT code, in which at least one calculation stopped for want of memory: 726 s on 16 vCPUs (Intel Xeon).", "r²SCAN with spin–orbit coupling Fermi sheets at 295 K, with their orbits in a magnetic field, in our DFT code (14 atoms): 164 s on 16 vCPUs (Intel Xeon).", "r²SCAN with spin–orbit coupling Fermi sheets at 295 K, for the sum over their triangles, in our DFT code, 2 runs (14 atoms): 251 to 955 s each on 16 vCPUs (AMD EPYC, Intel Xeon)."]}